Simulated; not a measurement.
{"material": "amorphous Si₆₅Mg₂₂Zr₇Al₆ oxynitride with 10% N", "family": "silicate glasses and oxynitrides", "design": {"base": "Si", "second": "Zr", "second_percent": 7, "third": "Mg", "third_percent": 22, "fourth": "Al", "fourth_percent": 6, "nitrogen": 10}, "nominal_atomic_percent": {"Al": 2.25, "Mg": 8.25, "N": 6.25, "O": 56.25, "Si": 24.38, "Zr": 2.62}, "method": "One cell of this glass, which learned potentials quenched from the melt and DFT then relaxed. One cell's values scatter about the glass's. Springs kept the hot anions from pairing. So fast a quench leaves more disorder than a real glass has, and the composition may really crystallise or unmix. VASP then calculated the cells in r²SCAN+rVV10 at one k-point, without spin. A cell counts as relaxed if no force is over 0.15 eV/Å. A learned potential proposes how the ions follow a strain or a field, and directions in which it slides are pinned. That can leave one cell's modulus a fifth too high. The moduli are Voigt's averages, an upper bound. Neighbours are counted within 1.32 times the cation's usual distance to its three nearest anions, and their means are over the cations. The mean bond length averages each kind of bond's median. The formation energy is from the elements' crystals and molecules, whose runs had their own cutoff and k-meshes, with no correction. The electrons' responses are plain r²SCAN's. The spectrum is of independent electrons on a finer mesh, with the empty bands raised by HSE06's shift. Tauc's line is fitted where α is 30,000 to 200,000 per cm, and no gap is given where it ends well below the cells' lowest transitions. The index is at 633 nm, from ε∞ in a finite field, with that spectrum's dispersion.", "check_against_measurements": {"summary": "Against measurements on dense films and bulk glasses of oxides and oxynitrides, this method's mean error, and its root-mean-square error in a change, were: density 1% low and 5% (45 cases); Young's modulus 18% low and 21% (29 cases); index 1% high and 3% (34 cases); dielectric constant κ 3% low and 37% (76 cases); Tauc gap 13% low and 23% (31 cases, and 1 with no value). Over amorphous materials of all sorts, they were 1% high and 2% for 50 bond lengths, and 1% high and 13% for 53 coordination numbers. No formation energy or thermal conductivity was compared.", "properties": {"density": {"bar": "met", "least_change_taken_as_resolved": "12%"}, "Young's modulus": {"bar": "missed, with an error in a change of 21% (23% among films), against a bar of 11% and 64% for predicting no change", "least_change_taken_as_resolved": "26%"}, "refractive index": {"bar": "missed, with an error in a change of 4.1% among films, against a bar of 3.5% and 19% for predicting no change", "least_change_taken_as_resolved": "7%"}, "dielectric constant κ": {"bar": "missed, with an error in a change of 37% (45% among films), against a bar of 15% and 90% for predicting no change", "least_change_taken_as_resolved": "57%"}, "Tauc gap": {"bar": "missed, with an error in a change of 23%, against a bar of 9% and 39% for predicting no change", "least_change_taken_as_resolved": "26%"}, "mean bond length": {"bar": "missed, with an error in a change of 2.7% among films, against a bar of 2% and 22% for predicting no change", "least_change_taken_as_resolved": "4%"}, "mean coordination number": {"bar": "missed, with an error in a change of 13% (15% among films), against a bar of 10% and 69% for predicting no change", "least_change_taken_as_resolved": "17%"}}}, "atoms_in_the_cell": {"Al": 2, "Mg": 8, "N": 6, "O": 56, "Si": 24, "Zr": 3}, "density_g_per_cm3": 2.928, "youngs_modulus_gpa": 97.29, "mean_coordination": 4.432, "mean_bond_length_angstrom": 1.798, "formation_energy_ev_per_atom": -2.819, "static_dielectric_constant": 6.778, "refractive_index": 1.658, "tauc_gap_ev": 4.746, "bulk_modulus_gpa": 67.048, "shear_modulus_gpa": 38.664, "electronic_dielectric_constant": 2.701, "hse06_gap_between_levels_at_gamma_ev": 4.95, "failures": [], "structure_from_the_learned_potential": {"cubic_cell_side_angstrom": 10.755, "positions_angstrom": {"Al": [[9.633, 5.405, 9.917], [1.25, 5.633, 1.646]], "Mg": [[0.147, 4.735, 7.154], [4.564, 8.058, 8.985], [3.562, 1.771, 1.344], [5.893, 0.41, 2.75], [3.908, 5.935, 0.186], [3.128, 2.497, 4.895], [8.46, 5.158, 5.01], [8.636, 10.353, 2.18]], "N": [[8.967, 3.723, 9.693], [7.634, 7.41, 0.808], [5.207, 7.67, 0.152], [4.492, 3.486, 6.185], [2.749, 7.238, 8.49], [9.281, 3.357, 4.263]], "O": [[4.268, 6.197, 6.516], [10.7, 2.326, 0.293], [6.983, 9.442, 7.832], [1.95, 6.43, 0.15], [6.638, 4.553, 8.086], [2.931, 9.734, 5.78], [0.553, 4.248, 2.445], [6.195, 5.38, 4.841], [1.169, 2.404, 4.001], [8.174, 1.31, 0.314], [6.86, 2.193, 6.641], [3.662, 5.059, 4.262], [8.531, 0.992, 8.287], [9.015, 9.569, 9.497], [6.729, 9.665, 1.852], [4.429, 10.249, 3.553], [10.286, 2.806, 7.003], [2.701, 2.169, 10.396], [8.41, 9.188, 5.746], [0.908, 6.747, 3.119], [0.455, 8.238, 9.659], [7.305, 7.086, 6.535], [0.579, 4.81, 5.041], [3.049, 5.015, 1.722], [0.334, 8.899, 5.285], [8.289, 6.403, 9.248], [10.016, 1.114, 2.76], [9.158, 8.77, 3.389], [6.346, 5.207, 10.643], [7.595, 1.203, 3.202], [0.279, 5.811, 8.884], [5.442, 1.352, 1.07], [6.396, 2.667, 9.75], [0.58, 0.255, 6.523], [8.009, 5.973, 3.196], [6.513, 10.75, 9.774], [1.44, 10.708, 3.92], [9.946, 9.125, 1.091], [1.709, 1.093, 1.59], [2.116, 2.274, 6.56], [4.258, 4.356, 9.485], [9.881, 6.849, 5.056], [5.551, 4.771, 2.442], [8.72, 5.055, 7.019], [1.771, 6.814, 5.882], [2.186, 4.757, 7.479], [3.832, 2.771, 3.008], [5.793, 7.366, 2.875], [0.679, 10.684, 10.269], [6.148, 6.921, 8.668], [1.138, 1.854, 8.748], [4.693, 0.929, 5.611], [5.594, 9.105, 5.721], [10.253, 5.958, 0.761], [8.675, 3.243, 1.721], [4.548, 1.73, 8.082]], "Si": [[2.748, 6.261, 7.119], [6.209, 8.191, 1.478], [0.74, 6.433, 4.699], [5.868, 4.174, 9.503], [0.728, 1.722, 7.172], [10.403, 9.444, 10.326], [0.884, 1.124, 2.971], [7.823, 10.418, 8.832], [6.391, 5.91, 3.258], [5.276, 2.081, 6.652], [1.378, 6.944, 9.462], [7.014, 8.697, 6.418], [6.703, 6.793, 10.261], [9.58, 8.492, 4.9], [0.124, 3.711, 3.875], [4.419, 10.123, 5.121], [4.722, 4.982, 5.535], [8.748, 2.305, 3.072], [4.009, 4.363, 2.828], [1.385, 10.109, 5.422], [6.556, 1.325, 10.681], [1.192, 1.454, 10.524], [9.132, 2.7, 0.257], [7.475, 6.031, 7.816]], "Zr": [[8.338, 2.927, 7.821], [9.25, 7.254, 1.927], [3.047, 2.978, 8.369]]}}, "structure_relaxed_by_dft": {"cubic_cell_side_angstrom": 10.727, "positions_angstrom": {"Al": [[9.61, 5.398, 9.891], [1.259, 5.63, 1.655]], "Mg": [[0.155, 4.729, 7.139], [4.561, 8.067, 8.974], [3.553, 1.748, 1.341], [5.861, 0.43, 2.755], [3.887, 5.927, 0.157], [3.106, 2.512, 4.877], [8.451, 5.154, 4.999], [8.602, 10.339, 2.176]], "N": [[8.932, 3.72, 9.668], [7.598, 7.397, 0.815], [5.186, 7.65, 0.163], [4.475, 3.458, 6.2], [2.763, 7.205, 8.493], [9.259, 3.35, 4.272]], "O": [[4.274, 6.173, 6.504], [10.676, 2.348, 0.31], [6.943, 9.435, 7.784], [1.94, 6.429, 0.17], [6.619, 4.548, 8.047], [2.922, 9.703, 5.772], [0.544, 4.25, 2.445], [6.188, 5.336, 4.837], [1.173, 2.4, 3.986], [8.157, 1.309, 0.321], [6.846, 2.162, 6.617], [3.655, 5.021, 4.256], [8.522, 0.992, 8.266], [8.982, 9.518, 9.446], [6.706, 9.651, 1.868], [4.377, 10.213, 3.504], [10.25, 2.81, 6.974], [2.699, 2.165, 10.367], [8.394, 9.171, 5.729], [0.947, 6.742, 3.121], [0.46, 8.227, 9.625], [7.288, 7.069, 6.502], [0.599, 4.799, 5.043], [3.05, 4.984, 1.703], [0.342, 8.852, 5.288], [8.271, 6.396, 9.226], [9.978, 1.12, 2.744], [9.145, 8.749, 3.378], [6.322, 5.193, 10.609], [7.561, 1.205, 3.212], [0.284, 5.801, 8.86], [5.427, 1.354, 1.062], [6.381, 2.65, 9.695], [0.558, 0.239, 6.526], [8.002, 5.966, 3.201], [6.501, 10.709, 9.751], [1.412, 10.671, 3.917], [9.902, 9.116, 1.08], [1.702, 1.078, 1.58], [2.103, 2.25, 6.528], [4.245, 4.337, 9.445], [9.86, 6.818, 5.043], [5.556, 4.744, 2.437], [8.712, 5.054, 7.006], [1.777, 6.805, 5.894], [2.185, 4.735, 7.463], [3.835, 2.744, 3.005], [5.773, 7.343, 2.891], [0.66, 10.673, 10.226], [6.13, 6.915, 8.64], [1.128, 1.866, 8.725], [4.684, 0.918, 5.555], [5.577, 9.074, 5.659], [10.226, 5.945, 0.759], [8.63, 3.252, 1.728], [4.522, 1.657, 8.049]], "Si": [[2.759, 6.24, 7.117], [6.175, 8.178, 1.489], [0.76, 6.423, 4.698], [5.854, 4.162, 9.467], [0.71, 1.718, 7.152], [10.367, 9.426, 10.286], [0.874, 1.119, 2.962], [7.8, 10.387, 8.792], [6.385, 5.889, 3.259], [5.259, 2.039, 6.629], [1.381, 6.932, 9.445], [6.985, 8.677, 6.376], [6.681, 6.787, 10.238], [9.56, 8.461, 4.888], [0.124, 3.707, 3.878], [4.391, 10.085, 5.075], [4.717, 4.949, 5.534], [8.714, 2.309, 3.08], [4.011, 4.339, 2.814], [1.376, 10.078, 5.42], [6.543, 1.32, 10.648], [1.183, 1.466, 10.494], [9.104, 2.711, 0.266], [7.46, 6.029, 7.792]], "Zr": [[8.305, 2.927, 7.791], [9.224, 7.243, 1.914], [3.049, 2.95, 8.33]]}}, "run_times": ["melt and quench on the learned potential PET-MAD-S 1.6 (with VASP's single points, to correct its pressure), 6 runs (96 to 103 atoms): 2,855 to 6,900 s each on 4 vCPUs (AMD EPYC, Intel Xeon).", "r²SCAN+rVV10 relaxation in VASP, 6 runs (96 to 103 atoms): 318 to 380 s each on 16 vCPUs (AMD EPYC).", "r²SCAN response to a field in VASP, 4 runs (96 to 103 atoms): 1,033 to 1,740 s each on 16 vCPUs (AMD EPYC).", "r²SCAN+rVV10 force constants in VASP, 4 runs (96 to 103 atoms): 337 to 654 s each on 16 vCPUs (AMD EPYC, Intel Xeon).", "r²SCAN+rVV10 elastic constants in VASP, 6 runs (96 to 103 atoms): 648 to 1,016 s each on 16 vCPUs (AMD EPYC, Intel Xeon).", "HSE06 levels in VASP, 4 runs (96 to 103 atoms): 118 to 152 s each on 16 vCPUs (AMD EPYC).", "r²SCAN optical spectrum in VASP, 4 runs (96 to 103 atoms): 526 to 748 s each on 16 vCPUs (AMD EPYC)."]}